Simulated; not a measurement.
{"title": "HF splitting its H–F bond over AlF and O, with a second HF as the proton's relay, on amorphous Al₂O₃ with 7.2 F per nm², at site 2", "sort": "a cation's further halogenation", "process": "chemical etching, by neutral molecules or atoms in a vacuum, with no ions, light or solvent", "equation": "*AlF + *O + HF(g) + HF(g) → *AlF–F + *O–H + HF(g)", "notation": "A star marks an atom that is bound to the rest of the solid, a dot a dangling bond, and (g) one molecule or atom in the gas. A cation is written with every halogen that touches it, shared ones included, and without its other anions, so that isn't its valence.", "surface": "amorphous Al₂O₃ with 7.2 F per nm². The values are those of this slab's site 2 alone, and a glass's other sites can differ widely, even with the same formula.", "molecules": ["HF, hydrogen fluoride"], "series": [{"series": "A molecule parts over two of the surface's atoms (the etchant: HF; the surface: amorphous Al₂O₃ with 7.2 F per nm²; the site: 2; the cation's halogens: F; the atoms to which its halves are drawn: Al and O)", "what_changes": "the proton's relay", "here": "HF"}, {"series": "A molecule parts over two of the surface's atoms (the etchant: HF; the proton's relay: HF; the cation's halogens: F; the atoms to which its halves are drawn: a cation and O)", "what_changes": "the surface and its site", "here": "amorphous Al₂O₃ with 7.2 F per nm²; site 2, Al and O"}], "method": {"slab": "The slab was cut from a glass that the learned potential PET-MAD-S 1.6 quenched from the melt, and that r²SCAN+rVV10 relaxed to zero stress. Its lower part is held, and carries three split water molecules. That potential placed the water, and annealed the slab, and r²SCAN+rVV10 then chose among several forms. The top's F atoms took the places of the hydroxyls from four split water molecules. For this record DFT relaxed all but the 52 held atoms of the slab's 103 (Al₃₆H₆O₅₃F₈), in a periodic cell of 10.36 by 10.70 Å at 90° (1.11 nm²) that is 27.5 Å high. The cell's sides and the held atoms' places were set beforehand, with our DFT code, another plane-wave PAW code.", "dft": "Plane-wave PAW DFT in VASP 6.6.1, with a cutoff of 500 eV, the Γ point alone, Gaussian smearing of 0.01 eV and a dipole correction. Each gas is one molecule in a box, at the same cutoff. The PAW datasets are VASP's Al, F_GW_new, H_GW and O_GW_new, whose projectors are applied in real space on slabs. Structures were converged on r²SCAN+rVV10's own forces, to 0.03 eV/Å unless a doubt says otherwise, by our optimiser, in which a learned potential only chooses the next point. Each energy is then a single point from a fresh start, with its total moment held at a whole number. Where a closed shell on a slab had orbitals that polarise easily, or a narrow gap, a start with opposed moments was tried too, and a triplet if that won, if the gap was narrow or, in r²SCAN+rVV10, if one atom had filled and empty levels close together. A molecule with a small gap was tried at other total moments. Other methods began from r²SCAN+rVV10's moments, and on a slab kept an open shell's total. The lowest state is given, and that search can miss a lower one. The values in HSE06-D3(BJ), rev-vdW-DF2 and RPBE are such single points on r²SCAN+rVV10's structures, and not those methods' own minima or saddles. RPBE has no dispersion term, so can put a state that dispersion binds, as it does a large adsorbed molecule, far too high. Short launches in RPBE start each run, seed its spins, and print the charges of r²SCAN+rVV10's orbitals, which they then hold still. Their energies and forces, of which VASP can warn, aren't used. HSE06's exact exchange is on VASP's coarser grid (PRECFOCK = Fast), which by an estimate puts about 1% of such cases off by 0.02 to 0.05 eV, or over 10% of a small value.", "search": "Paths were searched with the potential PET-MAD (PET-MAD-S 1.6, learned from r²SCAN without spin), with D3(BJ) added. From 6 choices of reacting atoms it relaxed 152 poses with the bonds half made, tried to climb from 26 of them to saddles, and drove the bonds from 16 other starts, and found 25 paths, repeats included. The choices were of these sorts: over two bonded atoms; over two atoms that aren't bonded. 8 of the lowest paths were then tried in DFT. The record gives one that runs downhill from the gas if there is one, and otherwise the lowest, preferring those without side reactions. Each saddle has a negative curvature in DFT, and was followed down on both sides. A lower path, or another reaction altogether, may exist. Any barrier between the gas and the path's start wasn't searched for in DFT. Beside those counts, a second search from 32 new starts, with another learned potential, offered DFT two further paths. The path that is given came from it. The lowest product was also sought by a second search, from new starts.", "zero_point_terms": "They are harmonic, from the vibrations of 14 atoms at and around the reacting bonds, with all the others held. DFT's are from central differences of 0.03 Å, which soften the turning of an X–H, so that a free H₂'s or HF's reads up to about 200i cm⁻¹. "}, "known_errors": ["This sort of step hasn't been checked against measurements. Where 17 saddles from the same search were set against experiments, mostly for small molecules on silicon and metals, r²SCAN+rVV10's energy from the gas was off by 0.38 eV on average (70% of their mean size), and too low in 16. These checks, and any counts of repeated searches, are from calculations in our DFT code, another code. The quickest 26 of 28 steps that were searched afresh in both codes had the same sort of outcome, though in one a search found only a part of the path. Their r²SCAN+rVV10 barriers and other energies differed by a mean 0.018 eV (under 2%), and by at most 0.05 eV but for two reaction energies (0.13 and 0.28 eV), whose searches probably found different products. The other 2 weren't compared.", "In a random 44 steps with a whole barrier, a harder search from another seed moved that by a mean 0.04 eV (3%), and lowered no highest saddle by over 0.05 eV, but in two it found only a barrier 0.3 or 0.5 eV (5 or 48%) higher. Of eight with a partial or stray path, it lowered one by 1.05 eV (75% of those barriers' mean). Of 11 with no barrier, it gave a saddle in one. ", "Energies are electronic ones, extrapolated to no smearing, with no zero-point, thermal or entropy terms and no spin–orbit coupling. They hold for this slab and coverage, and the slab's size wasn't varied for this case."], "doubts": ["This is one patch of 1.1 nm² of one glass, whose sites differ from each other and from other patches'.", "Some of these results are doubtful; see the notes after them."], "reacting_bonds": {"mechanism_searched": "The molecule's F goes to Al. Its H goes to O. The proton goes by way of a second HF, which takes it and gives up one of its own.", "site_and_mechanism": "over two atoms that aren't bonded", "bonds_to_form": ["Al89–F104", "F106–H105", "O86–H107"], "bonds_to_break": ["F104–H105", "F106–H107"]}, "outcome": "One saddle was found on the path. The step's largest rise is from the adsorbed complex to the products apart.", "values": [{"quantity": "barrier", "definition": "The energy of the saddle less that of the adsorbed complex. The path itself starts 0.53 eV above the latter, and no barrier between those two was calculated.", "eV": {"r²SCAN+rVV10": 0.54, "HSE06-D3(BJ)": 0.61, "rev-vdW-DF2": 0.52, "RPBE": 0.67}, "agreement": "The slab's 3 methods with dispersion span 0.09 eV, or 17% of r²SCAN+rVV10's value.", "zero_point_term_to_add_eV": {"r²SCAN+rVV10": -0.06}}, {"quantity": "saddle's energy from the gas", "definition": "The energy of the saddle less that of the reactants apart. It's negative where the saddle lies below the gas's level.", "eV": {"r²SCAN+rVV10": -1.67, "HSE06-D3(BJ)": -1.37, "rev-vdW-DF2": -1.48, "RPBE": -0.7}, "agreement": "The slab's 3 methods with dispersion agree on the sign, and span 0.30 eV, or 18% of r²SCAN+rVV10's value. RPBE, without dispersion, has the same sign as r²SCAN+rVV10.", "zero_point_term_to_add_eV": {"r²SCAN+rVV10": 0.06}}, {"quantity": "reverse barrier", "definition": "The energy of the saddle less that of the path's end.", "eV": {"r²SCAN+rVV10": 0.34, "HSE06-D3(BJ)": 0.39, "rev-vdW-DF2": 0.35, "RPBE": 0.51}, "agreement": "The slab's 3 methods with dispersion span 0.05 eV, or 15% of r²SCAN+rVV10's value.", "zero_point_term_to_add_eV": {"r²SCAN+rVV10": -0.12}}, {"quantity": "largest rise", "definition": "Each method's own largest rise from one state to a later one, between the reactants and the products, among the states that it calculated. In r²SCAN+rVV10 it's from the adsorbed complex to the products apart. In r²SCAN+rVV10 its surface after the step lies 0.31 eV above the lowest product found, so a better way to the gas may need up to that much less.", "eV": {"r²SCAN+rVV10": 1.12, "HSE06-D3(BJ)": 1.04, "rev-vdW-DF2": 0.98, "RPBE": 0.67}, "agreement": "The slab's 3 methods with dispersion span 0.14 eV, or 13% of r²SCAN+rVV10's value.", "zero_point_term_to_add_eV": {"r²SCAN+rVV10": -0.02}}, {"quantity": "adsorption energy", "definition": "The energy of the adsorbed complex less that of the reactants apart. It's negative where the gas binds, before it reacts. Only places near the reacting sites were searched.", "eV": {"r²SCAN+rVV10": -2.21, "HSE06-D3(BJ)": -1.98, "rev-vdW-DF2": -2.0, "RPBE": -1.37}, "agreement": "The slab's 3 methods with dispersion agree on the sign, and span 0.23 eV, or 10% of r²SCAN+rVV10's value. RPBE, without dispersion, has the same sign as r²SCAN+rVV10.", "zero_point_term_to_add_eV": {"r²SCAN+rVV10": 0.12}}, {"quantity": "reaction energy", "definition": "The energy of the products apart less that of the reactants apart. It's negative where the step releases energy. The surface after was relaxed from this path's end, and may not be in its lowest form.", "eV": {"r²SCAN+rVV10": -1.09, "HSE06-D3(BJ)": -0.94, "rev-vdW-DF2": -1.02, "RPBE": -0.82}, "agreement": "The slab's 3 methods with dispersion agree on the sign, and span 0.15 eV, or 14% of r²SCAN+rVV10's value. RPBE, without dispersion, has the same sign as r²SCAN+rVV10.", "zero_point_term_to_add_eV": {"r²SCAN+rVV10": 0.1}}, {"quantity": "reaction energy to the lowest product found", "definition": "The same equation's energy, to the lowest product of a separate search over sites and conformers, which a learned potential proposed and DFT relaxed. No path to that product was calculated. This case's series take this value. Its route or site: over two bonded atoms. In it O78 is bonded to H107, Al72 and Al65; Al89 is bonded to F104, O90, F71 and O81; F104 is bonded to Al89; H107 is bonded to O78. The lowest product also has O56–Al89 parted, which its energy includes.", "eV": {"r²SCAN+rVV10": -1.4, "HSE06-D3(BJ)": -1.28, "rev-vdW-DF2": -1.35, "RPBE": -1.26}, "agreement": "The slab's 3 methods with dispersion agree on the sign, and span 0.12 eV, or 9% of r²SCAN+rVV10's value. RPBE, without dispersion, has the same sign as r²SCAN+rVV10."}, {"quantity": "reaction energy before anything leaves", "definition": "The energy of the path's end less that of the reactants apart.", "eV": {"r²SCAN+rVV10": -2.01, "HSE06-D3(BJ)": -1.76, "rev-vdW-DF2": -1.83, "RPBE": -1.21}, "agreement": "The slab's 3 methods with dispersion agree on the sign, and span 0.25 eV, or 12% of r²SCAN+rVV10's value. RPBE, without dispersion, has the same sign as r²SCAN+rVV10.", "zero_point_term_to_add_eV": {"r²SCAN+rVV10": 0.18}}, {"quantity": "desorption energy of what leaves", "definition": "The energy of the products apart less that of the path's end. It includes the surface's relaxation afterwards, and no barrier to it was searched for. In r²SCAN+rVV10 its surface after the step lies 0.31 eV above the lowest product found, so a better way to the gas may need up to that much less.", "eV": {"r²SCAN+rVV10": 0.92, "HSE06-D3(BJ)": 0.82, "rev-vdW-DF2": 0.81, "RPBE": 0.39}, "agreement": "The slab's 3 methods with dispersion agree on the sign, and span 0.11 eV, or 12% of r²SCAN+rVV10's value. RPBE, without dispersion, has the same sign as r²SCAN+rVV10.", "zero_point_term_to_add_eV": {"r²SCAN+rVV10": -0.08}}], "rate_constants": {"about": "log₁₀ of rates in s⁻¹ over one saddle at one site, by harmonic transition-state theory. Each takes its method's energies, and r²SCAN+rVV10's quantum vibrations of the atoms that the zero-point terms cover, with those under 50 cm⁻¹ raised to that. The spread is that of the methods with dispersion. It isn't the whole error, since tunnelling, other paths, anharmonic motion and the other atoms' entropy are left out. None is given where a barrier is too low for the theory, or from a molecule that the method binds by under 3kT. They haven't been checked against measurements, and aren't rates of growth or etching.", "tables": [{"of": "From the adsorbed complex over the saddle. The molecule can desorb instead, so this doesn't rank gases by how readily they react. The products lie above this saddle, so the whole step can be far slower.", "rates": [{"celsius": 25, "log10_per_second": {"r²SCAN+rVV10": 4.2, "HSE06-D3(BJ)": 3.1, "rev-vdW-DF2": 4.6, "RPBE": 2.1}, "spread_in_decades": 1.5}, {"celsius": 250, "log10_per_second": {"r²SCAN+rVV10": 7.8, "HSE06-D3(BJ)": 7.2, "rev-vdW-DF2": 8.0, "RPBE": 6.6}, "spread_in_decades": 0.8}, {"celsius": 600, "log10_per_second": {"r²SCAN+rVV10": 9.7, "HSE06-D3(BJ)": 9.4, "rev-vdW-DF2": 9.9, "RPBE": 9.0}, "spread_in_decades": 0.5}]}, {"of": "Backwards from the path's end over the saddle. The molecule can desorb instead, so this doesn't rank gases by how readily they react.", "rates": [{"celsius": 25, "log10_per_second": {"r²SCAN+rVV10": 8.5, "HSE06-D3(BJ)": 7.7, "rev-vdW-DF2": 8.4, "RPBE": 5.6}, "spread_in_decades": 0.8}, {"celsius": 250, "log10_per_second": {"r²SCAN+rVV10": 10.1, "HSE06-D3(BJ)": 9.7, "rev-vdW-DF2": 10.0, "RPBE": 8.4}, "spread_in_decades": 0.4}, {"celsius": 600, "log10_per_second": {"r²SCAN+rVV10": 10.9, "HSE06-D3(BJ)": 10.7, "rev-vdW-DF2": 10.9, "RPBE": 9.9}, "spread_in_decades": 0.2}]}]}, "notes": ["In the potential, 2 of the 25 paths that were found reached the product with no saddle."], "states": {"about": "All of these are r²SCAN+rVV10's, unless a key names another method. An atom's number is its place in the cell, and a bonded neighbour is any atom within about 1.3 times the sum of the covalent radii, which at a saddle can be a mere contact. Energies count from the surface before the step, with any arriving gas far away. An imaginary wavenumber is from DFT's curvature along a direction that the optimiser's model gave, so its size is roughly a lower limit. Stiff vibrations are the harmonic ones above 1300 cm⁻¹, of the atoms around the reacting bonds alone. A slab's gap and edges are those of the whole thin slab at its k-points, surface states and underside included, so they aren't the material's own. Where a molecule has no bound empty level, its LUMO is a state of its box. The dipole is the whole cell's, and is positive where its positive end is on top. Bader's charges are from VASP's smooth valence density, in basins that critic2 found, and in tests lay up to 0.23 e from those of our DFT code (about 6% of Si's, and 10% of H's). ", "in_order": [{"state": "the surface before the step", "is": "a minimum", "bonded_neighbours_Å": {"O86": "Al62 1.73, Al84 1.79, Al83 1.85", "Al89": "F71 1.78, O81 1.80, O78 1.88, O90 1.88, O56 1.88"}, "bader_charges_e": {"O86": -1.65, "Al89": 2.52}, "gap_eV": {"r²SCAN+rVV10": 4.48, "HSE06-D3(BJ)": 5.53}, "band_edges_from_the_vacuum_eV": {"r²SCAN+rVV10": {"highest_filled": -8.38, "lowest_empty": -3.91}, "HSE06-D3(BJ)": {"highest_filled": -9.3, "lowest_empty": -3.77}}, "dipole_e_Å": -1.37}, {"state": "the first arriving gas", "is": "a molecule of HF", "lengths_Å": {"F104–H105": 0.92}, "stiff_vibrations_per_cm": [4055], "bonded_neighbours_Å": {"F104": "H105 0.92", "H105": "F104 0.92"}, "bader_charges_e": {"F104": -0.77, "H105": 0.77}, "homo_lumo_gap_eV": {"r²SCAN+rVV10": 9.72, "HSE06-D3(BJ)": 10.73}}, {"state": "the second arriving gas", "is": "a molecule of HF", "lengths_Å": {"F106–H107": 0.92}, "stiff_vibrations_per_cm": [4055], "bonded_neighbours_Å": {"F106": "H107 0.92", "H107": "F106 0.92"}, "bader_charges_e": {"F106": -0.77, "H107": 0.77}, "homo_lumo_gap_eV": {"r²SCAN+rVV10": 9.72, "HSE06-D3(BJ)": 10.73}}, {"state": "the adsorbed complex", "is": "a minimum off the path, the lowest that was found with the gas whole, which may lie at another site", "energy_eV": -2.21, "lengths_Å": {"F106–H105": 1.26, "F104–H105": 1.06, "F106–H107": 1.02, "F104–Al89": 1.85, "H107–F101": 1.32}, "stiff_vibrations_per_cm": [1312, 1830, 2513], "bonded_neighbours_Å": {"Al89": "O81 1.83, O90 1.88, O78 1.94, O56 2.11, F71 1.83, F104 1.85", "F101": "Al84 1.74", "F104": "H105 1.06, Al89 1.85", "H105": "F104 1.06, F106 1.26", "F106": "H107 1.02, H105 1.26", "H107": "F106 1.02"}, "bader_charges_e": {"Al89": 2.54, "F101": -0.83, "F104": -0.82, "H105": 0.78, "F106": -0.78, "H107": 0.79, "sum over the atoms from the gas": -0.03}, "gap_eV": {"r²SCAN+rVV10": 4.63, "HSE06-D3(BJ)": 5.67}, "dipole_e_Å": -1.18}, {"state": "the path's start", "is": "a minimum", "energy_eV": -1.68, "lengths_Å": {"Al89–F104": 1.89, "F106–H105": 1.39, "O86–H107": 1.57, "F104–H105": 1.01, "F106–H107": 0.99}}, {"state": "the saddle", "is": "a saddle", "energy_eV": -1.67, "lengths_Å": {"Al89–F104": 1.85, "F106–H105": 1.26, "O86–H107": 1.36, "F104–H105": 1.08, "F106–H107": 1.07}, "angles_deg": {"H105–F104–Al89": 109, "F104–H105–F106": 178, "H107–F106–H105": 117, "F106–H107–O86": 173}, "imaginary_wavenumber_per_cm": 312, "stiff_vibrations_per_cm": [1417, 2048], "bonded_neighbours_Å": {"O86": "Al62 1.80, Al84 1.88, Al83 1.99", "Al89": "F71 1.79, F104 1.85, O81 1.83, O90 1.90, O78 1.95, O56 2.12", "F104": "H105 1.08, Al89 1.85", "H105": "F104 1.08, F106 1.26", "F106": "H107 1.07, H105 1.26", "H107": "F106 1.07"}, "bader_charges_e": {"O86": -1.6, "Al89": 2.54, "F104": -0.82, "H105": 0.77, "F106": -0.76, "H107": 0.72}, "gap_eV": {"r²SCAN+rVV10": 4.65, "HSE06-D3(BJ)": 5.71}, "dipole_e_Å": -1.41}, {"state": "the path's end", "is": "a minimum", "energy_eV": -2.01, "lengths_Å": {"Al89–F104": 1.71, "F106–H105": 0.97, "O86–H107": 1.0, "F104–H105": 1.52, "F106–H107": 1.65}, "stiff_vibrations_per_cm": [3018, 3198], "bonded_neighbours_Å": {"O86": "H107 1.00, Al62 1.86, Al84 1.98, Al83 2.05", "Al89": "F104 1.71, F71 1.80, O81 1.85, O90 1.93, O78 1.99, O56 2.39", "F104": "Al89 1.71", "H105": "F106 0.97", "F106": "H105 0.97", "H107": "O86 1.00"}, "bader_charges_e": {"O86": -1.56, "Al89": 2.53, "F104": -0.84, "H105": 0.79, "F106": -0.8, "H107": 0.7}, "gap_eV": {"r²SCAN+rVV10": 4.71, "HSE06-D3(BJ)": 5.76}, "dipole_e_Å": -1.57, "other_bonds_since_the_reactants": "O56–Al89 parted"}, {"state": "the surface after the step", "is": "a minimum", "lengths_Å": {"Al89–F104": 1.66, "O86–H107": 0.97}, "stiff_vibrations_per_cm": [3680], "bonded_neighbours_Å": {"O86": "H107 0.97, Al62 1.87, Al84 2.02, Al83 2.03", "Al89": "F104 1.66, F71 1.81, O81 1.87, O90 1.95, O78 2.03", "F104": "Al89 1.66", "H107": "O86 0.97"}, "bader_charges_e": {"O86": -1.52, "Al89": 2.53, "F104": -0.85, "H107": 0.68}, "gap_eV": {"r²SCAN+rVV10": 4.69, "HSE06-D3(BJ)": 5.74}, "band_edges_from_the_vacuum_eV": {"r²SCAN+rVV10": {"highest_filled": -9.0, "lowest_empty": -4.31}, "HSE06-D3(BJ)": {"highest_filled": -9.91, "lowest_empty": -4.17}}, "dipole_e_Å": -1.61, "other_bonds_since_the_reactants": "O56–Al89 parted"}, {"state": "the leaving gas", "is": "a molecule of HF", "lengths_Å": {"F106–H105": 0.92}, "stiff_vibrations_per_cm": [4053], "bonded_neighbours_Å": {"H105": "F106 0.92", "F106": "H105 0.92"}, "bader_charges_e": {"H105": 0.79, "F106": -0.79}, "homo_lumo_gap_eV": {"r²SCAN+rVV10": 9.71, "HSE06-D3(BJ)": 10.73}}]}, "structures": {"about": "Positions in Å of the reacting groups and the atoms that hold them, with the vacuum along +z. The minima and saddles are r²SCAN+rVV10's. The slab is periodic in its plane, so two bonded atoms may be printed a cell apart.", "the path's start": "O56 8.61 5.89 13.54; Al62 6.64 3.16 14.13; F71 8.99 6.70 15.88; O78 6.48 7.06 14.84; O81 6.18 4.63 14.91; Al83 5.72 0.68 13.95; Al84 7.96 0.40 15.67; O86 6.77 1.74 15.21; Al89 7.66 5.61 15.35; O90 8.74 4.05 15.38; F104 7.14 5.30 17.15; H105 6.69 4.39 17.21; F106 6.10 3.13 17.25; H107 6.35 2.52 16.51", "the saddle": "O56 8.61 5.89 13.53; Al62 6.64 3.17 14.12; F71 8.98 6.69 15.89; O78 6.48 7.06 14.86; O81 6.17 4.64 14.89; Al83 5.71 0.68 13.95; Al84 7.97 0.39 15.68; O86 6.77 1.77 15.24; Al89 7.65 5.60 15.40; O90 8.74 4.04 15.38; F104 7.12 5.23 17.14; H105 6.67 4.25 17.17; F106 6.15 3.10 17.17; H107 6.41 2.45 16.35", "the path's end": "O56 8.62 5.91 13.49; Al62 6.63 3.24 14.13; F71 8.98 6.70 15.88; O78 6.46 7.08 14.88; O81 6.14 4.65 14.96; Al83 5.69 0.67 13.92; Al84 8.03 0.31 15.69; O86 6.78 1.78 15.26; Al89 7.58 5.60 15.62; O90 8.69 4.04 15.40; F104 7.11 5.36 17.25; H105 6.39 4.03 17.38; F106 6.00 3.14 17.36; H107 6.38 2.13 16.11"}, "notes_on_the_results": {"doubts": ["The path's start lies 0.53 eV above the adsorbed complex. No path up to it was converged, so a higher saddle may lie there.", "Another proposed path, which might be lower, came to nothing in DFT. The path has a hump, at which no saddle was found."]}, "run_times": ["search for the step's paths with the learned potential PET-MAD and D3(BJ) (107 atoms): 3,682 s on 16 vCPUs (AMD EPYC).", "starts for a second search with the learned potential PET-MAD and D3(BJ) (107 atoms): 341 s on 8 vCPUs (AMD EPYC).", "searches for saddles and their ends with a learned potential, and not DFT (107 atoms): 159 s on one shared H100.", "single points on a second search's paths with the learned potential PET-MAD and D3(BJ) (107 atoms): 220 s on 4 vCPUs (AMD EPYC).", "r²SCAN+rVV10 relaxation in VASP, with the learned potential PET-MAD choosing the steps, 12 runs (103 to 107 atoms): 182 to 893 s each on 32 vCPUs (AMD EPYC, Intel Xeon).", "r²SCAN+rVV10 single point in VASP, after a rough start in RPBE, 15 runs (103 to 107 atoms): 165 to 319 s each on 32 vCPUs (AMD EPYC, Intel Xeon).", "r²SCAN+rVV10 relaxation of a molecule in VASP, with the learned potential PET-MAD choosing the steps, 2 runs (2 atoms): 66 to 112 s each on 8 vCPUs (AMD EPYC).", "r²SCAN+rVV10 single point of a molecule in VASP, after a rough start in RPBE, 2 runs (2 atoms): 94 to 95 s each on 8 vCPUs (AMD EPYC).", "r²SCAN+rVV10 search for saddles and their ends in VASP, with the learned potential PET-MAD choosing the steps (107 atoms): 13,722 s on 32 vCPUs (AMD EPYC).", "search for the lowest product with the learned potential PET-MAD and D3(BJ), 2 runs (105 to 107 atoms): 243 to 324 s each on 16 vCPUs (AMD EPYC, Intel Xeon).", "first guesses at the step's saddles with the learned potential PET-MAD and D3(BJ) (105 atoms): 291 s on 16 vCPUs (AMD EPYC).", "relaxations with a learned potential, and not DFT (105 atoms): 37 s on one shared H100.", "checks of the proposed structures with the learned potential PET-MAD and D3(BJ) (105 atoms): 22 s on 8 vCPUs (Intel Xeon).", "rev-vdW-DF2 single point in VASP, after a rough start in RPBE, 6 runs (103 to 107 atoms): 129 to 194 s each on 16 vCPUs (AMD EPYC, Intel Xeon).", "RPBE single point in VASP, after a rough start in RPBE, 6 runs (103 to 107 atoms): 95 to 163 s each on 16 vCPUs (AMD EPYC, Intel Xeon).", "HSE06-D3(BJ) single point in VASP, after a rough start in RPBE, 6 runs (103 to 107 atoms): 268 to 324 s each on 32 vCPUs (AMD EPYC, Intel Xeon).", "rev-vdW-DF2 single point of a molecule in VASP, after a rough start in RPBE, 2 runs (2 atoms): 34 to 37 s each on 8 vCPUs (AMD EPYC).", "RPBE single point of a molecule in VASP, after a rough start in RPBE, 2 runs (2 atoms): 20 to 21 s each on 8 vCPUs (AMD EPYC).", "HSE06-D3(BJ) single point of a molecule in VASP, after a rough start in RPBE, 2 runs (2 atoms): 29 to 30 s each on 8 vCPUs (AMD EPYC).", "r²SCAN+rVV10 force constants by finite differences in VASP, 5 runs (103 to 107 atoms): 2,831 to 4,882 s each on 32 vCPUs (AMD EPYC, Intel Xeon).", "r²SCAN+rVV10 force constants by finite differences in VASP, 2 runs (2 atoms): 263 to 332 s each on 8 vCPUs (AMD EPYC)."]}